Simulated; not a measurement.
{"formula": "CoAsS", "space_group": "Pmn2_1", "property": "refractive index and optical absorption", "method": {"name": "r²SCAN by independent particles, moved to HSE06's gap, without excitons, local fields, phonons or spin–orbit coupling", "program": "dft", "known_error": "In our tests on 54 crystals with direct gaps over 1.2 eV, it missed the refractive index measured below the gap by 3% on average, while Abbe numbers were about a quarter too high, and absorption near the edge was often only half the measured."}, "notes": ["The onsets share the error of HSE06's gap. In our tests on eight compounds of Cr, Fe, Co or Ni without moments, HSE06's gap was always wider than the measured one, by 0.5 to 2.3 eV, about as much as it lay above plain r²SCAN's.", "Coordinates of k are in the reciprocal axes of the conventional cell."], "caution": "Some of these results are doubtful; see the notes after them.", "values": {"refractive_index_at_long_wavelengths": 3.91, "electronic_permittivity": 15.3, "refractive_index_at_589_nm": 5.13, "refractive_index_at_589_nm_by_polarisation": {"along a": 5.35, "along b": 5.17, "along c": 4.87}, "birefringence_at_long_wavelengths": 0.159, "birefringence_at_589_nm": 0.481, "abbe_number": null, "onset_of_direct_absorption_at_1_per_μm_eV": 1.81, "onset_above_band_gap_eV": 0.99, "onset_of_direct_absorption_at_10_per_μm_eV": 2.12, "direct_absorption_at_589_nm_per_μm": 9.1, "efficiency_of_an_ideal_solar_cell_0.5_μm_thick_by_direct_absorption_percent": 9.2}, "structure": {"cell": {"a": 3.467, "b": 4.585, "c": 5.546}, "sites": [["Co", "2a", 0, 0.2388, 0], ["As", "2a", 0, 0.4585, 0.3758], ["S", "2a", 0, 0.0512, 0.6258]], "relaxed_in": "r²SCAN", "starting_structure": "a measured one from the Crystallography Open Database"}, "ground_state": {"method": "r²SCAN", "program": "dft", "energy_above_hull_meV_per_atom": 0, "magnetic_order": "none"}, "notes_on_the_results": {"notes": ["Every transition is moved up by 0.71 eV, which makes the least direct gap 1.77 eV, as in HSE06. The band gap in HSE06 is 0.82 eV, and without phonons nothing is absorbed between the two.", "The transition across r²SCAN's least direct gap, at a point near k = (0.18, 0.5, 0), is weak: its Kane energy 2|p|²/m is 0.57 eV, as a mean over polarisations (0.00 along a, 1.7 along b and 0.00 along c). The first transition at that point whose mean Kane energy is 1 eV or more lies 0.88 eV higher.", "Some polarisation reaches 1 per μm at 1.78 eV, and at 1.94 eV all of them do, a spread of 0.16 eV. By axis, it is first reached at 1.94 eV along a, 1.78 eV along b and 1.82 eV along c.", "Up to 9 eV, the mean ε₂, smoothed, has a peak of 22 at 3.4 eV.", "Light of 589 nm lies above the direct gap, so the index there is the real part of a complex one, which we haven't tested and which can change fast with the wavelength. The mean index rises by 0.0776 from 656 to 486 nm, for an Abbe number of 53.4, which doesn't count, since the crystal absorbs at or near those wavelengths.", "Sunlight (AM1.5G) offers 53.4 mA/cm² above the band gap of 0.82 eV, of which a film 500 nm thick on a mirror, with no reflection at its front, absorbs 19.6. With only the radiative loss of a perfect absorber with that gap, a film's efficiency would be 9.2%. That counts only direct absorption. With so indirect a gap a real film also absorbs with a phonon's help, as silicon does, and could be far more efficient.", "If this gap lies between the filled and the empty d levels of Co, HSE06 may overstate it, since in pyrite it sets such levels over 1 eV farther apart than GW does (Zhang and Jiang, 2021, Front. Chem. 9, 747972). The onsets would then be too high, and the index too low.", "The remaining notes are on the crystal's structure and ground state.", "The crystal's relaxation began in space group P2_1 with 6 atoms in the primitive cell, and ended within 0.03 Å of the higher symmetry of space group Pmn2_1.", "In r²SCAN, a gap as narrow as this crystal's is often half the real one, or less."]}, "run_times": {"this_property": ["HSE06 single point with band energies (6 atoms, 192 k-points, bands at 5 k-points): 45 s on 16 vCPUs (AMD EPYC).", "HSE06 single point (6 atoms, 192 k-points): 37 s on 16 vCPUs (AMD EPYC).", "r²SCAN single point with independent-particle optics, 2 runs (6 atoms, 360 k-points): 28 s (1 k-point for the optics, 19 empty bands) and 3.3 min (30 empty bands) on 4 vCPUs (Intel Xeon).", "Together these used 37 vCPU-minutes."]}}